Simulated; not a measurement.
{"formula": "SrCeCuSe4", "space_group": "P2_1/m", "property": "band gap", "method": {"name": "HSE06, without phonons or spin–orbit coupling", "program": "dft", "known_error": "In our tests HSE06 left no gap in two magnets that are measured to have one of about 1 eV or more."}, "notes": ["The calculation keeps the crystal's symmetry, so it could miss a gap that needs orbitals or charges to order, or atoms to pair.", "The remaining notes are on the crystal's structure and ground state.", "r²SCAN leaves the 4f electron of trivalent Ce at the Fermi level, which can make an insulator a metal. A partly filled 4f shell has several states in r²SCAN, and a calculation can end in one that is up to 0.1 eV per atom above the lowest.", "r²SCAN+rVV10 can give a metal moments that are too large, or that the real one lacks, and can choose the wrong order."], "caution": "The crystal's structure or ground state is in some doubt; see the notes after the results.", "values": {"band_gap_eV": 0.0, "sizes_of_the_largest_moments_within_atomic_spheres_μB": {"Ce": 0.89}}, "structure": {"cell": {"a": 7.18, "b": 5.747, "c": 8.68, "beta": 107.21}, "sites": [["Sr", "2e", 0.2309, 0.25, 0.4348], ["Ce", "2e", 0.227, 0.25, 0.9354], ["Cu", "2e", 0.757, 0.25, 0.8156], ["Se", "2e", 0.9202, 0.25, 0.0953], ["Se", "2e", 0.9346, 0.25, 0.6262], ["Se", "4f", 0.4852, 0.5101, 0.7622]], "relaxed_in": "r²SCAN+rVV10", "starting_structure": "a calculated one from the Alexandria database"}, "ground_state": {"method": "r²SCAN+rVV10", "program": "dft", "energy_above_hull_meV_per_atom": 8, "band_gap_eV": 0.0, "magnetic_order": "antiferromagnetic"}, "notes_on_the_results": {"notes": ["The remaining notes are on the crystal's structure and ground state.", "In its magnetic order, a distortion shifts atoms by up to 0.01 Å, which is averaged out in the structure that is given."]}, "run_times": {"this_property": ["HSE06 single point with band energies (28 atoms, 18 k-points, bands at 10 k-points, spin-polarised): 5.9 h on 32 vCPUs (Intel Xeon).", "PBEsol+U single point, 2 runs (28 atoms, 4 k-points, spin-polarised): 58 s to 14 min each on 4 vCPUs (Intel Xeon).", "PBEsol+U search for the lowest filling of the orbitals (28 atoms, 4 k-points, spin-polarised, light settings): 29 min on 16 vCPUs (Intel Xeon).", "HSE06 single point with band energies, with its SCF unconverged, 2 runs (28 atoms, 18 k-points, bands at 10 k-points, spin-polarised): 21 to 39 min each on 32 vCPUs (Intel Xeon).", "Together these used 230 vCPU-hours."]}}